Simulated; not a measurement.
{"formula": "YCu2Au4Al", "space_group": "R-3m", "property": "relaxed structure and formation energy", "method": {"name": "r²SCAN", "program": "our DFT code", "known_error": "On alloys and other crystals with few anions or none in our tests, it missed measured formation enthalpies by 0.05 eV per atom and volumes by 1.5% on average. Its competing phases and elements may have used any of our builds. Put on one zero, their energies agreed within 0.13 meV per atom in nine of ten, but about one magnetic run in fifty ended in another state."}, "notes": ["The values with spin–orbit coupling rest on a further run, with no atom moved. All the others leave it out. In our tests on six compounds, our DFT code and VASP differed by 0.01 eV per atom on average in the coupling's effect on the formation energy.", "The hull is built from a list of measured and predicted phases of these elements, in the same method. Most of those were relaxed by a learned potential and then loosely by DFT, which in a few left the potential's cell as it was.", "In our tests the cohesive energies of 22 transition metals missed by 0.4 eV per atom on average, and a compound carries its elements' errors in proportion.", "The states at the Fermi level are averaged over about 0.1 eV.", "A label such as Au1 counts that element's sites, in the structure's order.", "The formation energy is relative to hcp Y (ferromagnetic in r²SCAN, unlike the real metal; the moments lower that metal by about 40 meV per Y atom), fcc Cu, fcc Au and fcc Al.", "Our list of phases has no other structure of this formula, so none was compared."], "structure": {"cell": {"a": 4.392, "c": 25.011}, "sites": [["Y", "3a", 0, 0, 0], ["Cu", "6c", 0, 0, 0.242], ["Au", "6c", 0, 0, 0.1306], ["Au", "6c", 0, 0, 0.3964], ["Al", "3b", 0, 0, 0.5]], "relaxed_in": "r²SCAN", "before_relaxation": {"source": "a calculated one from the Alexandria database", "space_group": "R-3m", "cell": {"a": 4.638, "c": 22.622}, "sites": [["Y", "3a", 0, 0, 0], ["Cu", "6c", 0, 0, 0.2565], ["Au", "6c", 0, 0, 0.1341], ["Au", "6c", 0, 0, 0.3877], ["Al", "3b", 0, 0, 0.5]]}}, "values": {"formation_energy_eV_per_atom": -0.402, "energy_above_hull_meV_per_atom": 104, "cohesive_energy_eV_per_atom": 4.05, "band_gap_eV": 0.0, "states_at_fermi_level_per_eV_per_atom": 0.36, "unenhanced_sommerfeld_coefficient_mJ_per_K2_per_mol_of_atoms": 0.86, "density_g_per_cm3": 12.29, "volume_Å3_per_atom": 17.41, "magnetic_order": "none", "formation_energy_with_spin_orbit_eV_per_atom": -0.418, "band_gap_with_spin_orbit_eV": 0.0, "states_at_fermi_level_with_spin_orbit_per_eV_per_atom": 0.36, "dimensions_of_bonding": 3, "is_polar": false, "nearest_neighbours_Å": {"Au–Al": 2.59, "Cu–Au": 2.63, "Y–Au": 2.99}, "neighbours": {"Y": "8 Au (6 at 2.99 and 2 at 3.27 Å) and 6 Cu at 3.41 Å", "Cu": "7 Au (3 at 2.63, 3 at 2.72 and 1 at 2.79 Å), 3 Al at 3.16 Å and 3 Y at 3.41 Å", "Au1": "3 Al at 2.69 Å, 4 Cu (3 at 2.72 and 1 at 2.79 Å), 6 Au (3 at 3.05 and 3 at 3.11 Å) and 1 Y at 3.27 Å", "Au2": "1 Al at 2.59 Å, 3 Cu at 2.63 Å, 3 Y at 2.99 Å and 3 Au at 3.05 Å", "Al": "8 Au (2 at 2.59 and 6 at 2.69 Å) [cube]"}, "lowest_mixture_of_other_formulas": [{"formula": "Y2Au9Al3", "space_group": "C2/c", "share_of_atoms": 0.583, "formation_energy_eV_per_atom": -0.651, "structure_is_from": "Alexandria"}, {"formula": "Cu", "share_of_atoms": 0.25}, {"formula": "YAu3", "space_group": "Pmmn", "share_of_atoms": 0.167, "formation_energy_eV_per_atom": -0.759, "structure_is_from": "the Materials Project"}], "energy_above_that_mixture_meV_per_atom": 104}, "notes_on_the_results": {"notes": ["DFT reaches this structure both by itself and after a learned potential has taken the relaxation's first steps. No distortion of lower symmetry was looked for, except any that an order of spins or orbitals brings, so the crystal may be unstable against one.", "No lower state came from starting with parallel spins."]}, "run_times": {"relaxation_and_ground_state": ["The learned potential PET-MAD, first guess at the structure, which DFT may not use (8 atoms): 12 s on 4 vCPUs (AMD EPYC).", "Our DFT code, r²SCAN single point, 6 runs (8 atoms): from 8 s (256 k-points, light settings) to 16 s (722 k-points) on 4 vCPUs (Intel Xeon), summing to 65 s.", "Our DFT code, r²SCAN relaxation, 2 runs (8 atoms): 7 s (722 k-points, 5 steps) and 17 s (338 k-points, 7 steps) on 16 vCPUs.", "Our DFT code, r²SCAN relaxation, 2 runs (8 atoms, 108 k-points): 7 s (2 steps) and 21 s (10 steps) on 4 vCPUs (Intel Xeon).", "Our DFT code, r²SCAN single point with band energies (8 atoms, 392 k-points, bands at 180 k-points): 5 s on 16 vCPUs (AMD EPYC).", "Our DFT code, r²SCAN single point with density of states (8 atoms, 196 k-points, 1,568-point k-mesh for the density of states): 19 s on 4 vCPUs (Intel Xeon).", "Our DFT code, r²SCAN+SOC single point with density of states (8 atoms, 196 k-points, 1,568-point k-mesh for the density of states): 27 s on 16 vCPUs (Intel Xeon).", "Together these used 23 vCPU-minutes."]}}